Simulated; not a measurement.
{"formula": "PtAu2In6", "space_group": "Immm", "property": "Mössbauer parameters", "of": {"nucleus": "197Au"}, "method": {"name": "r²SCAN", "program": "dft", "known_error": "Those of linear gold(I) were 11 to 38% too small, and those of square-planar gold(III) up to 1.9 mm/s off, most of all where the measured one is near zero."}, "notes": ["Spin–orbit coupling is left out, which can move the gradients at and beside Pt, Au and In. In our tests it moved some heavy elements' by next to nothing, and Bi's in Bi₂Se₃ by over half.", "The line was fitted to shifts from −1.47 to +2.45 mm/s, so one outside that range may be further off."], "values": {"sites": {"Au": {"isomer_shift_mm_per_s": null, "quadrupole_splitting_mm_per_s": -0.05}}}, "structure": {"cell": {"a": 4.596, "b": 6.503, "c": 13.797}, "sites": [["Pt", "2a", 0, 0, 0], ["Au", "4i", 0, 0, 0.3336], ["In", "4h", 0, 0.2579, 0.5], ["In", "8l", 0, 0.246, 0.1636]], "relaxed_in": "r²SCAN", "starting_structure": "a guess, made by putting other elements into another crystal's structure, and relaxing or resizing it with learned potentials"}, "ground_state": {"method": "r²SCAN", "program": "dft", "energy_above_hull_meV_per_atom": 0, "magnetic_order": "none"}, "notes_on_the_results": {"notes": ["The parameters are for atoms at rest. Velocities are for the γ ray of 77.3 keV. The splitting has the sign of eQVzz, for the ground level's tabulated quadrupole moment Q of +547 mb (Stone, IAEA, INDC(NDS)-0833, 2021).", "At Au the isomer shift comes out as +4.07 mm/s.", "At Au, a coarser mesh of k-points changes the quadrupole splitting by 0.04 mm/s.", "So its gradient, in 10²¹ V/m², isn't given as a value: Vzz = −0.43 along b and η = 0.75.", "By Löwdin's projections in the DFT code, Au's d orbitals hold 9.59 electrons, and dxy + dx²−y² − (dxz + dyz)/2 − dz² is 0.00, with z along the axis of Vzz. These counts move charge from anions to cations, so they compare only between sites with like neighbours, and to about 0.03 electron. A positive imbalance makes Vzz more positive, but uneven p orbitals, which aren't counted, often outweigh it.", "The isomer shift is against a source in Pt, from the density at the nucleus by a straight line that is fitted to the measured shifts of 12 sites. It misses those by nearly a fifth of their range, so the shift isn't given as a value."]}, "run_times": {"this_property": ["r²SCAN single point with electric field gradients (9 atoms, 1,944 k-points): 85 s on 4 vCPUs (Intel Xeon).", "r²SCAN single point with electric field gradients on a coarser k-mesh as a check (9 atoms, 960 k-points): 31 s on 4 vCPUs (Intel Xeon).", "r²SCAN single point (9 atoms, 480 k-points): 49 s on 4 vCPUs (AMD EPYC).", "Together these used 11 vCPU-minutes."]}}